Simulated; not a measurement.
{"fragment": "SiBr2N(CH3)2", "formula": "SiC2H6NBr2", "face": "HfSi(210)", "about": "Part of a network of reactions for the thermal atomic layer deposition of HfSi on itself. The slab was cut from the crystal at rev-vdW-DF2's lattice (a = 6.878, b = 3.778, c = 5.234 Å), and is 6.0 Å thick, with its lowest 42% of atoms held and Si outermost. In rev-vdW-DF2 it had the lowest surface energy of 39 endings of 9 low-index faces that aren't polar, each in its smallest cell, at chemical potentials midway between those of the film's equilibria with its two neighbouring solids. In rev-vdW-DF2's tests of this slab with Cl, CO and an adatom, a finer k-mesh than the energies' moved an energy of adsorption by up to 0.004 eV (0.2%), a wider cell (where the site was the same) by 0.009 eV (0.5%), and more held layers by 0.07 eV (4.1%), where the percentages are of those energies' mean size.", "method": "Plane-wave PAW DFT. rev-vdW-DF2 made the structures and vibrations, from starts that learned potentials proposed, and r²SCAN+rVV10, optB88-vdW and RPBE are single points on those structures. optB88-vdW is close kin to rev-vdW-DF2, so their agreement shows little, and RPBE has no dispersion, so it binds large fragments too weakly. A star marks what is adsorbed. Each fragment is alone in its cell on a clean face, where a film that grows is crowded and rough. Energies are electronic, with no zero-point energy unless they say so. The slab is Hf24Si24, with its lowest 20 atoms held, in a cell of 1.07 nm² by 22.5 Å, with a dipole correction. Its k-mesh is 2×2 shifted for structures and 3×3 for energies, which are extrapolated from a Gaussian smearing of 0.2 eV. Each energy had a search for lower electronic states. rev-vdW-DF2's also tested for a magnet, and the other methods have spin only where it found one. Free molecules and solids were relaxed in rev-vdW-DF2 too, in cells and meshes of their own, and each method has one cutoff for them and the slab. Atoms count as bonded within 1.22 times the sum of their covalent radii plus 0.1 Å, and hollows of different stacking aren't told apart. Wavenumbers are with the slab held still, so by the reduced mass the stretch of a bond to one of its atoms is too low, by up to about half where that atom is much the lighter.", "search": "The learned potential PET-MAD relaxed 112 starts, which were made by docking it at random sites. It then tried 96 changes to the lowest. Another learned potential relaxed 144 more starts. DFT relaxed 4 of the proposed structures.", "known_errors": ["Against 9 binding energies of H, O and small molecules on Ru, Rh and Ir, derived from measurements, the mean absolute error was 0.33 eV (29% of the mean size) in rev-vdW-DF2, 0.49 (43%) in r²SCAN+rVV10, 0.33 (29%) in optB88-vdW and 0.29 (25%) in RPBE. In rev-vdW-DF2, all of them were too strong. RPBE's error is mostly that of NH₃ and two alkanes, which it binds too weakly or not at all. In rev-vdW-DF2, 7 differences between them of over 0.2 eV (0.61 on average) were 25% off, and 100% had the right sign. So rev-vdW-DF2 missed our pass mark (0.2 eV and 25%, with differences under 50% off and 85% right in sign). Trends between faces are barely tested. No measured case had a halogen, a precursor or a large ligand, or was on Mo or a compound.", "A random 75 early fragments were searched again, about three times as hard and from another seed. In rev-vdW-DF2 that found a state over 0.1 eV lower (3% of a mean formation energy) in 6 of them, by at most 0.8 eV. The larger ones among them had had about 50 to 65 starts on PET-MAD, where later ones have 112."], "first_starts_that_became_something_else_on_PET-MAD": {"SiBrN(CH3)2* + Br*": 56, "SiN(CH3)2* + 2 Br*": 21}, "formation_energy_eV": {"reaction": "2 CH4(g) + NH3(g) + SiH4(g) + 2 HBr(g) → SiBr2N(CH3)2* + 5.5 H2(g)", "rev-vdW-DF2": -2.0, "r²SCAN+rVV10": -1.72, "optB88-vdW": -2.18, "RPBE": 0.43, "range": "2.61 eV, 165% of their mean size (0.46 eV without RPBE)", "signs": "differ, but only by RPBE's"}, "in_rev-vdW-DF2": {"bonded": "N to 1 Hf; Si to 1 Hf and 1 Si; Br to 1 Hf (×2)", "bonds_to_the_slab_Å": {"N5–Hf(s)": [2.47], "Si10–Si(s)": [2.39], "Si10–Hf(s)": [3.26], "Br11–Hf(s)": [2.65], "Br12–Hf(s)": [2.6]}, "own_bonds_Å": {"C1–N5": 1.49, "N5–C6": 1.49, "N5–Si10": 1.89, "Si10–Br11": 2.67}, "bader_charge_e": -0.97, "bader_charges_e": {"C1": 0.28, "N5": -1.38, "C6": 0.28, "Si10": 0.94, "Br11": -0.56, "Br12": -0.58}, "work_function_eV": {"clean": 4.4, "with_it": 4.42}, "d_band_centre_of_the_bonded_atoms_when_clean_eV": 1.4, "largest_move_of_a_slab_atom_Å": 0.24, "wavenumbers_cm-1": "33 49 58 75 100 127 146 159 174 181 215 237 297 313 316 388 444 550 875 985 1060 1073 1119 1183 1374 1402 1410 1424 1435 1441 2844 2901 2923 2964 3059 3069", "poses_and_their_eV_above_it_on_the_structures_mesh": [["N to 1 Hf; Si to 1 Hf and 1 Si; Br to 1 Hf (×2)", 0.0], ["N to 1 Hf; Si to 1 Hf and 1 Si; Br to 1 Hf", 0.45]], "structure_Å": "C1 0.00 0.00 2.41; H2 -0.40 -0.93 2.00; H3 0.07 -0.10 3.51; H4 -0.71 0.83 2.20; N5 1.32 0.35 1.83; C6 1.74 1.58 2.57; H7 2.64 2.02 2.14; H8 1.92 1.34 3.63; H9 0.93 2.32 2.51; Si10 2.58 -1.03 2.10; Br11 4.82 0.39 2.37; Br12 0.73 -3.43 2.33; Hf(s) 1.38 0.26 -0.64; Si(s) 3.08 -1.83 -0.10; Hf(s) 4.72 0.48 -0.28; Hf(s) 0.70 -3.09 -0.25"}, "doubts": ["Some of these results are doubtful; see the notes after them."], "notes_on_the_results": {"doubts": ["It is 0.45 eV higher in rev-vdW-DF2 in the lowest pose found with no bond past the usual limit.", "In DFT 2 of its 4 starts didn't stay whole, and the lowest of those became SiN(CH3)2* + 2 Br*, so this minimum may be a high and short-lived one, whose energy is no guide to how strongly the face binds it."]}, "run_times": ["a search for a fragment's poses with the learned potential PET-MAD (60 atoms): 522 s on 16 vCPUs (AMD EPYC).", "relaxations with a learned potential, and not DFT (60 atoms): 21 s on one shared H100.", "rev-vdW-DF2 relaxation of a slab, 5 runs (48 to 60 atoms): 69 to 919 s each on 16 vCPUs (AMD EPYC, Intel Xeon).", "rev-vdW-DF2 single point on a slab, with a search for lower electronic states, 3 runs (48 to 60 atoms): 25 to 409 s each on 16 vCPUs (Intel Xeon).", "r²SCAN+rVV10 single point on a slab, with a search for lower electronic states, 2 runs (48 to 60 atoms): 90 to 133 s each on 16 vCPUs (AMD EPYC).", "optB88-vdW single point on a slab, with a search for lower electronic states, 2 runs (48 to 60 atoms): 47 to 50 s each on 16 vCPUs (AMD EPYC, Intel Xeon).", "RPBE single point on a slab, with a search for lower electronic states, 2 runs (48 to 60 atoms): 24 to 209 s each on 16 vCPUs (AMD EPYC, Intel Xeon).", "rev-vdW-DF2 force constants of an adsorbate by finite differences in the DFT code, 2 runs (60 atoms): 436 to 481 s each on 16 vCPUs (AMD EPYC, Intel Xeon)."]}